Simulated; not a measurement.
{"material": "amorphous SiO₂/largely crystalline HfO₂ with an oxide layer of 50% Al and 50% Hg", "family": "dipole layers between amorphous silica and largely crystalline hafnia", "design": {"dopant": "Hg", "codopant": "Al", "share": 50}, "added_cations_1e14_per_cm2": {"Al": 3.63, "Hg": 3.63}, "method": "Learned potentials made this structure. NEP89 quenched the two films, and PET-MAD relaxed them, and then, with every mass set to 25 u, melted the middle of the stack at 5000 K, held it at 3200 K for 4.5 ps, cooled it to 1400 K in 9 ps and then to 100 K, and relaxed it. r²SCAN at 500 eV (PAW, Γ point, dipole correction) then relaxed it for up to 12 steps, towards 0.12 eV/Å. Atoms tagged 0 stayed where the potentials put them, and those tagged 2 moved as one body. The undoped stacks' and crystalline oxides' values were calculated beforehand in the DFT code, with the same PAW files. A threshold shift is the vacuum step of a blank, which is the same stack with a layer of HfO₂, less this stack's.", "check_against_measurements": "This method missed its check: for six elements, differences between mean shifts were 0.32 V off, where 0.25 was allowed and predicting no change gives 0.44. That supports a large change's direction, and not its size. The other quantities are unchecked. Measured with Al alone, in other stacks: +40 mV for each 10¹⁴/cm² (Suarez-Segovia et al., IEEE Electron Device Letters), and +0.12 V for 0.56 nm of its oxide (Zheng et al., IEEE Transactions on Electron Devices, 2022). No measured shift was compared for Hg.", "limits": "There is no silicon channel, gate metal or fixed charge, and the layer was put at the interface by hand. The potentials have no explicit long-range electrostatics. PET-MAD's energies favour large dipoles more than r²SCAN's do, so it probably exaggerates differences between layers. The slab's free faces can set its gap. The melt's height is fixed by an assumed volume for each oxide, which the added thickness mostly repeats.", "note": "This is one small glass. Its step scatters from glass to glass by 0.6 to 1.2 V, depending on the layer, so only the mean of many is a prediction. A state's shares are as the DFT code divides it among the atoms, and another division would give other shares.", "zero_of_the_shifts": "The blank only adds HfO₂ to HfO₂, which should shift nothing, yet its vacuum step lies 0.26 ± 0.05 V from that of the stack with no layer, for an unknown cause. So the zero of these shifts is unsure by about that much, and those from the blank were mostly more negative than the measured ones.", "threshold_shift_of_all_cells_V": {"mean": -0.323, "standard_error": 0.075, "cells": 103, "mean_from_the_stack_with_no_layer": -0.052}, "left_out_of_the_mean_because": "the gap was under 0.2 eV", "r2SCAN": {"vacuum_step_hafnia_less_silica_eV": -1.383, "slab_gap_eV": 0.033, "highest_filled_state_shares": {"O": 0.96, "Si": 0.0, "Hf": 0.04, "Al": 0.0, "Hg": 0.0}, "lowest_empty_state_shares": {"O": 0.79, "Si": 0.01, "Hf": 0.02, "Al": 0.0, "Hg": 0.17}, "threshold_shift_V": -0.544, "largest_force_left_eV_per_angstrom": 0.104, "dopants": {"Al": {"effective_coordination_number": 4.84, "oxygen_bond_angstrom": 1.852, "share_of_its_oxygens_on_Si": 0.22, "share_of_its_oxygens_on_Hf": 0.94}, "Hg": {"effective_coordination_number": 2.12, "oxygen_bond_angstrom": 2.145, "share_of_its_oxygens_on_Si": 0.56, "share_of_its_oxygens_on_Hf": 0.67}}, "Si_O_Si_bridges": 42, "oxygens_on_one_Si": 13, "O_O_bonds": 0}, "structure_from_the_learned_potentials": {"cell_angstrom": [10.5, 10.5, 29.0], "elements": "O O O O Si O O Si Si Si O O Si O O O O Si Si O O O O O Si Si O Si O O O O O Si Si Si O Si Si Si Si O O O O O O Si O O O O O O O O O O Si Si Si O O Si O O Si O O O Si O O O O O Hf O O Hf O O O O Hf O O O O O O O Hf O Hf O Hf O O Hf O O Hf Hf Hf Hf O Hf Hf O O Hf O O Hf O O O O O O Hf Hf O Hf O O O O O Hf Hf Hf O O Hf O Hf O O Hf O O O Al Al O O Hg Al Hg O Al O O Hg O Hg O O O O", "tags": "101101000001100010010001011001010111111110001101100101011110111010010001211112222122122111112211122211121112211212122121211121121212222212211222111111111111111111", "positions_angstrom": [[9.883, 6.048, 15.308], [8.428, 9.501, 7.527], [1.322, 2.741, 9.638], [1.383, 4.636, 14.451], [6.46, 1.243, 6.05], [8.295, 6.016, 12.28], [7.334, 5.438, 5.767], [0.918, 10.482, 6.564], [5.293, 10.36, 8.295], [8.407, 6.592, 6.225], [3.147, 2.494, 6.133], [6.243, 1.994, 15.028], [6.054, 9.035, 13.672], [2.041, 4.934, 6.103], [6.105, 4.55, 8.017], [6.341, 0.931, 7.642], [5.279, 10.134, 9.915], [0.314, 2.493, 8.377], [7.405, 8.448, 8.222], [2.016, 9.908, 10.138], [0.814, 1.424, 7.287], [8.409, 8.034, 5.395], [5.873, 8.886, 7.833], [4.646, 5.266, 10.164], [0.693, 5.272, 6.971], [5.964, 8.841, 10.72], [5.495, 1.67, 12.208], [3.574, 0.929, 6.178], [9.287, 2.164, 8.77], [5.516, 2.866, 9.895], [3.861, 0.274, 7.654], [3.676, 5.564, 14.889], [2.281, 0.068, 5.666], [0.633, 9.454, 9.439], [10.342, 4.533, 14.914], [9.002, 6.658, 16.557], [3.433, 5.74, 12.474], [1.012, 6.482, 9.777], [9.222, 1.485, 10.26], [7.985, 4.617, 12.968], [2.785, 4.565, 13.491], [7.872, 6.982, 7.718], [10.147, 10.115, 5.616], [5.003, 0.852, 5.38], [6.603, 9.254, 12.139], [0.192, 7.919, 9.891], [0.218, 3.897, 7.636], [6.466, 2.412, 11.169], [8.182, 0.959, 19.908], [9.927, 5.966, 6.2], [1.153, 6.205, 8.199], [4.836, 7.694, 11.01], [7.592, 0.254, 5.39], [3.749, 3.301, 13.817], [3.555, 4.084, 8.144], [7.668, 1.386, 10.687], [2.483, 6.812, 10.337], [7.258, 3.645, 11.883], [0.797, 3.586, 10.984], [6.264, 4.364, 6.385], [3.864, 6.369, 11.048], [9.969, 0.017, 10.026], [0.387, 5.137, 10.496], [4.898, 4.13, 9.057], [10.008, 2.542, 11.282], [6.743, 2.852, 5.935], [3.355, 4.049, 6.518], [1.865, 3.732, 12.157], [0.94, 9.397, 7.768], [4.732, 4.597, 5.83], [8.635, 9.6, 5.917], [7.284, 8.409, 9.838], [4.574, 9.535, 21.804], [8.421, 1.37, 15.76], [0.926, 7.406, 18.939], [9.89, 9.883, 18.77], [7.612, 3.23, 15.866], [7.342, 0.789, 23.564], [2.045, 9.534, 21.598], [0.802, 2.536, 23.187], [7.342, 7.791, 23.576], [0.344, 0.038, 16.385], [7.342, 4.284, 23.57], [4.899, 4.29, 23.613], [5.769, 6.073, 15.282], [4.899, 7.784, 23.615], [4.578, 2.538, 21.799], [6.586, 7.732, 18.696], [0.134, 2.232, 18.56], [5.912, 4.299, 16.623], [3.581, 7.454, 19.893], [5.8, 7.462, 13.892], [6.047, 2.536, 23.193], [9.821, 9.535, 21.807], [9.407, 0.944, 17.55], [3.046, 5.517, 17.724], [4.608, 1.565, 13.941], [4.9, 0.788, 23.615], [7.293, 6.044, 21.615], [6.046, 9.535, 23.196], [8.162, 2.832, 17.894], [5.838, 5.211, 19.318], [7.689, 9.484, 19.333], [0.797, 6.036, 23.189], [4.343, 0.824, 18.295], [0.848, 8.927, 17.737], [0.718, 4.482, 19.214], [3.459, 7.786, 22.084], [6.042, 6.037, 23.196], [3.057, 9.592, 17.952], [9.7, 8.049, 16.873], [8.706, 7.788, 22.098], [9.861, 3.696, 16.239], [7.292, 9.537, 21.611], [7.572, 6.108, 19.464], [4.576, 6.038, 21.796], [10.154, 4.29, 23.617], [3.226, 2.563, 17.86], [2.096, 7.789, 23.562], [8.95, 5.634, 17.89], [9.822, 6.039, 21.803], [2.055, 5.969, 19.476], [4.624, 8.265, 18.454], [3.093, 1.024, 19.956], [3.462, 4.287, 22.081], [4.65, 7.264, 16.643], [5.696, 2.399, 18.942], [2.049, 2.538, 21.598], [5.552, 9.951, 19.188], [2.096, 4.283, 23.555], [4.682, 4.098, 18.233], [3.464, 0.786, 22.081], [8.71, 4.288, 22.096], [10.155, 0.787, 23.616], [9.825, 2.54, 21.803], [0.801, 9.534, 23.188], [3.271, 4.194, 19.968], [8.712, 0.787, 22.093], [2.095, 0.784, 23.552], [1.939, 7.843, 16.119], [1.934, 2.632, 19.445], [2.046, 6.042, 21.602], [10.153, 7.784, 23.62], [7.298, 2.542, 21.609], [3.056, 6.482, 16.236], [7.383, 2.556, 19.637], [5.074, 0.371, 16.477], [8.618, 7.777, 20.057], [2.85, 9.482, 15.138], [9.694, 3.917, 18.364], [2.256, 0.082, 11.988], [9.315, 3.95, 13.742], [6.826, 0.358, 15.942], [8.456, 4.132, 19.938], [7.117, 9.643, 14.71], [9.966, 9.523, 14.693], [2.562, 0.756, 13.856], [9.114, 7.717, 13.097], [6.999, 4.646, 14.298], [7.471, 6.74, 16.094], [4.693, 9.914, 13.779], [7.63, 10.301, 17.483]]}, "structure_after_r2SCAN": {"cell_angstrom": [10.5, 10.5, 29.0], "elements": "O O O O Si O O Si Si Si O O Si O O O O Si Si O O O O O Si Si O Si O O O O O Si Si Si O Si Si Si Si O O O O O O Si O O O O O O O O O O Si Si Si O O Si O O Si O O O Si O O O O O Hf O O Hf O O O O Hf O O O O O O O Hf O Hf O Hf O O Hf O O Hf Hf Hf Hf O Hf Hf O O Hf O O Hf O O O O O O Hf Hf O Hf O O O O O Hf Hf Hf O O Hf O Hf O O Hf O O O Al Al O O Hg Al Hg O Al O O Hg O Hg O O O O", "tags": "101101000001100010010001011001010111111110001101100101011110111010010001211112222122122111112211122211121112211212122121211121121212222212211222111111111111111111", "positions_angstrom": [[9.653, 6.241, 15.048], [8.428, 9.501, 7.527], [1.307, 2.751, 9.649], [1.235, 4.862, 14.303], [6.46, 1.243, 6.05], [8.226, 6.135, 12.02], [7.334, 5.438, 5.767], [0.918, 10.482, 6.564], [5.293, 10.36, 8.295], [8.407, 6.592, 6.225], [3.147, 2.494, 6.133], [6.15, 2.237, 14.877], [5.838, 9.165, 13.518], [2.041, 4.934, 6.103], [6.105, 4.55, 8.017], [6.341, 0.931, 7.642], [5.26, 10.171, 9.907], [0.314, 2.493, 8.377], [7.405, 8.448, 8.222], [1.996, 9.96, 10.046], [0.814, 1.424, 7.287], [8.409, 8.034, 5.395], [5.873, 8.886, 7.833], [4.679, 5.302, 10.127], [0.693, 5.272, 6.971], [5.936, 8.866, 10.658], [5.462, 1.786, 12.256], [3.574, 0.929, 6.178], [9.287, 2.164, 8.77], [5.446, 2.834, 9.878], [3.861, 0.274, 7.654], [3.529, 5.658, 14.725], [2.281, 0.068, 5.666], [0.594, 9.469, 9.408], [10.2, 4.74, 14.74], [8.79, 6.882, 16.289], [3.412, 5.72, 12.362], [0.99, 6.502, 9.761], [9.185, 1.495, 10.255], [7.878, 4.77, 12.762], [2.683, 4.644, 13.423], [7.872, 6.982, 7.718], [10.147, 10.115, 5.616], [5.003, 0.852, 5.38], [6.569, 9.347, 12.064], [0.168, 7.939, 9.9], [0.218, 3.897, 7.636], [6.417, 2.433, 11.142], [7.97, 1.156, 19.603], [9.927, 5.966, 6.2], [1.153, 6.205, 8.199], [4.816, 7.727, 10.946], [7.592, 0.254, 5.39], [3.556, 3.34, 13.874], [3.555, 4.084, 8.144], [7.633, 1.404, 10.699], [2.466, 6.846, 10.295], [7.202, 3.743, 11.72], [0.743, 3.609, 10.958], [6.264, 4.364, 6.385], [3.858, 6.397, 10.968], [9.931, 0.015, 10.043], [0.351, 5.166, 10.49], [4.898, 4.13, 9.057], [9.971, 2.556, 11.278], [6.743, 2.852, 5.935], [3.355, 4.049, 6.518], [1.803, 3.761, 12.138], [0.94, 9.397, 7.768], [4.732, 4.597, 5.83], [8.635, 9.6, 5.917], [7.29, 8.423, 9.841], [4.337, 9.737, 21.498], [8.323, 1.565, 15.484], [0.669, 7.552, 18.578], [9.715, 10.059, 18.511], [7.52, 3.472, 15.616], [7.106, 0.991, 23.258], [1.808, 9.735, 21.292], [0.566, 2.738, 22.881], [7.106, 7.993, 23.27], [0.101, 0.222, 16.148], [7.106, 4.486, 23.264], [4.663, 4.491, 23.307], [5.605, 6.229, 15.08], [4.662, 7.985, 23.309], [4.342, 2.74, 21.493], [6.324, 7.93, 18.437], [-0.089, 2.425, 18.332], [5.793, 4.507, 16.391], [3.319, 7.678, 19.604], [5.592, 7.597, 13.687], [5.811, 2.738, 22.887], [9.584, 9.737, 21.501], [9.201, 1.142, 17.349], [2.848, 5.718, 17.462], [4.443, 1.607, 13.942], [4.664, 0.99, 23.309], [7.057, 6.246, 21.309], [5.81, 9.737, 22.89], [7.958, 3.019, 17.619], [5.597, 5.408, 19.032], [7.398, 9.67, 19.074], [0.561, 6.238, 22.883], [4.073, 1.03, 17.994], [0.663, 9.118, 17.461], [0.501, 4.68, 18.932], [3.223, 7.988, 21.778], [5.806, 6.239, 22.89], [2.837, 9.8, 17.606], [9.48, 8.299, 16.545], [8.47, 7.989, 21.792], [9.741, 3.927, 16.083], [7.056, 9.739, 21.305], [7.332, 6.302, 19.176], [4.34, 6.24, 21.49], [9.918, 4.492, 23.312], [2.993, 2.769, 17.563], [1.859, 7.991, 23.256], [8.736, 5.853, 17.608], [9.586, 6.241, 21.497], [1.83, 6.168, 19.191], [4.386, 8.439, 18.168], [2.871, 1.21, 19.636], [3.226, 4.489, 21.775], [4.434, 7.467, 16.366], [5.473, 2.578, 18.637], [1.813, 2.74, 21.292], [5.298, 10.157, 18.84], [1.859, 4.485, 23.249], [4.47, 4.284, 17.943], [3.228, 0.988, 21.776], [8.474, 4.49, 21.79], [9.919, 0.989, 23.31], [9.589, 2.742, 21.498], [0.564, 9.735, 22.882], [3.054, 4.395, 19.666], [8.476, 0.989, 21.787], [1.859, 0.986, 23.246], [1.702, 7.966, 15.829], [1.708, 2.849, 19.163], [1.81, 6.244, 21.296], [9.917, 7.986, 23.314], [7.061, 2.744, 21.303], [2.864, 6.656, 15.978], [7.154, 2.756, 19.349], [4.803, 0.708, 16.049], [8.373, 7.982, 19.748], [2.33, 9.595, 14.742], [9.494, 4.134, 18.079], [2.172, 0.252, 11.827], [9.169, 4.099, 13.603], [6.666, 0.635, 15.727], [8.221, 4.337, 19.634], [6.867, 9.829, 14.575], [9.468, 9.83, 14.471], [2.365, 0.916, 13.725], [8.878, 7.97, 12.708], [6.87, 4.877, 14.065], [7.257, 6.998, 15.864], [4.462, 10.008, 13.528], [7.392, 10.545, 17.242]]}, "run_times": ["melt and quench of 2 cells with the learned potential PET-MAD, 64 runs (162 atoms): 2,296 to 6,358 s each on 4 vCPUs (AMD EPYC, Intel Xeon).", "r²SCAN relaxation, 126 runs (162 atoms): 115 to 1,462 s each on 16 vCPUs (AMD EPYC, Intel Xeon).", "HSE06 single point, 4 runs (162 atoms): 617 to 666 s each on 16 vCPUs (AMD EPYC)."]}